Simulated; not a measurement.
{"formula": "LiCdBO3", "space_group": "P-1", "property": "dielectric response", "method": {"name": "r²SCAN perturbation theory, at 0 K", "program": "dft", "known_error": "In our tests against measurements, in r²SCAN, electronic permittivities of main-group and closed-shell compounds were typically 4% too high (65 crystals), and static ones under 20 were 4% off (85, mostly measured at room temperature)."}, "notes": ["The indices and the reflectance, at normal incidence, hold well below the gap and above the vibrations, and the polarisability is by Clausius and Mossotti's relation. A single permittivity is a mean over directions, and the single index and the reflectance follow from the mean electronic permittivity. The principal indices are listed lowest first, and the birefringence is their spread.", "Tensors have x along a and y in the plane of a and b, and a Born tensor is that of the atom at its site's listed position, with a row for each direction of the field. An element's sites are numbered in the structure's order.", "The listed frequencies are harmonic, at Γ and transverse, with each degenerate set given once. Stability away from Γ wasn't calculated.", "The remaining notes are on the crystal's structure and ground state.", "The gap in r²SCAN is typically 20 to 30% too narrow, by our tests."], "structure": {"cell": {"a": 5.2, "b": 5.248, "c": 6.106, "alpha": 89.5, "beta": 67.56, "gamma": 60.96}, "sites": [["Li", "2i", 0.0657, 0.3651, 0.1654], ["Cd", "2i", 0.3437, 0.7411, 0.2656], ["B", "2i", 0.3016, 0.933, 0.7675], ["O", "2i", 0.1303, 0.8558, 0.6821], ["O", "2i", 0.2234, 0.224, 0.8038], ["O", "2i", 0.4589, 0.2839, 0.1762]], "relaxed_in": "r²SCAN", "starting_structure": "a measured one from the Crystallography Open Database"}, "values": {"static_permittivity": 7.49, "electronic_permittivity": 3.12, "ionic_permittivity": 4.38, "refractive_index": 1.77, "principal_refractive_indices": [1.702, 1.796, 1.798], "birefringence": 0.096, "reflectance_below_the_gap": 0.077, "electronic_polarisability_Å3_per_formula_unit": 6.49, "static_permittivity_tensor": [[6.85, -0.26, 0.81], [-0.26, 6.66, -0.52], [0.81, -0.52, 8.97]], "electronic_permittivity_tensor": [[3.17, -0.02, 0.13], [-0.02, 3.22, 0.04], [0.13, 0.04, 2.96]], "born_charges_e": [{"site": "Li", "mean": 1.04, "tensor": [[1.06, 0, -0.05], [0, 1.11, 0.05], [-0.05, 0.03, 0.96]]}, {"site": "Cd", "mean": 2.32, "tensor": [[2.31, -0.15, 0.09], [0.06, 2.29, 0.08], [0.05, 0.07, 2.37]]}, {"site": "B", "mean": 2.03, "tensor": [[2.45, 0.51, 0.71], [-0.49, 2.67, -0.18], [0.92, -0.15, 0.96]]}, {"site": "O1", "mean": -1.81, "tensor": [[-2.28, -0.07, -0.39], [0.17, -1.47, -0.04], [-0.48, -0.08, -1.69]]}, {"site": "O2", "mean": -1.77, "tensor": [[-1.84, -0.53, -0.03], [-0.26, -2.3, -0.13], [-0.08, -0.1, -1.18]]}, {"site": "O3", "mean": -1.81, "tensor": [[-1.71, 0.24, -0.33], [0.5, -2.31, 0.22], [-0.36, 0.24, -1.41]]}], "infrared_active_frequencies_cm-1": [153, 201, 230, 252, 328, 353, 375, 486, 520, 625, 631, 706, 921, 1202, 1264], "permittivity_that_each_adds": [1.39, 0.39, 0.56, 0.24, 0.02, 0.59, 0.02, 0.36, 0.28, 0.01, 0.01, 0.09, 0.0, 0.23, 0.19], "other_optical_frequencies_cm-1": [72, 93, 128, 175, 236, 263, 271, 293, 341, 377, 496, 538, 619, 633, 754, 930, 1210, 1256], "highest_polar_longitudinal_frequency_cm-1": 1380}, "ground_state": {"method": "r²SCAN", "program": "dft", "energy_above_hull_meV_per_atom": 0, "magnetic_order": "none"}, "notes_on_the_results": {"notes": ["Of the 4.38 that the ions add to the mean permittivity, 1.39 comes from the vibration at 153 cm⁻¹ (kinetic energy 51% O and 34% Cd), 0.59 from that at 353 cm⁻¹ (76% Li and 21% O) and 0.56 from that at 230 cm⁻¹ (46% O, 35% Cd and 10% B). The polar vibrations' mean frequency, weighted by what each adds and taken over inverse squares, is 218 cm⁻¹.", "The lowest optical vibration's kinetic energy is 84% Cd and 12% O, and the highest one's 74% B and 25% O.", "The structure's symmetry forbids piezoelectricity."]}, "run_times": {"this_property": ["r²SCAN DFPT Γ-point phonons, permittivity and Born charges with their ground state (12 atoms, 80 k-points, further k-points of its own for the field's response): 20 s on 16 vCPUs (AMD EPYC)."]}}